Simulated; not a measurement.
{"formula": "Li3YBi2", "space_group": "P-3m1", "property": "Seebeck coefficient against doping and temperature", "of": {"carriers": "holes"}, "method": {"name": "Boltzmann equation at a constant relaxation time, on r²SCAN's bands with spin–orbit coupling", "program": "The DFT code and BoltzTraP2 26.3.1", "known_error": "In our tests on six undoped semimetals at 300 K, it had the wrong sign in four, and missed the measured coefficients by 9 to 177 μV/K. In later tests with the DFT code on ScAs and WSi₂, whose bands overlap by over 1 eV, it had the right signs, and missed their small coefficients by up to 7 μV/K. Our only test on a doped crystal whose bands overlap by over 0.1 eV in r²SCAN was Cu₃SbSe₄, which is really a semiconductor, and there it missed measured coefficients by up to 340 μV/K."}, "notes": ["BoltzTraP2 interpolated the bands from 657 k-points that symmetry leaves distinct, and misses further points near the edges by about 1 meV.", "Each mass is that of one parabolic band with as many holes and the same conductivity or Seebeck coefficient. Those are of the holes alone, and count the undoped crystal's own among them.", "The values without an axis are for grains of all orientations side by side.", "While one sign of carrier conducts, the coefficient depends on how the relaxation time changes with energy, and not on its length. The second set of values has scattering in proportion to the density of states, which in doped crystals missed measurements by more, nearly always falling short, and sometimes had the wrong sign. Among undoped semimetals it had the measured sign in CoSi, NbP, NbAs, TaAs and ScAs, but on r²SCAN's bands not in Fe₂VAl.", "Doping only moves the Fermi level in the static crystal's bands, which is crude at 10²¹ per cm³. Phonon drag and polarons are left out, and whether the crystal can be so doped or so heated isn't calculated."], "caution": "Some of these results are doubtful; see the notes after them.", "structure": {"cell": {"a": 4.633, "c": 7.323}, "sites": [["Li", "1a", 0, 0, 0], ["Li", "2d", "1/3", "2/3", 0.1478], ["Y", "1b", 0, 0, 0.5], ["Bi", "2d", "1/3", "2/3", 0.7472]], "relaxed_in": "r²SCAN", "starting_structure": "a calculated one from the Materials Project"}, "values": {"net_doping_per_cm3": [1e+18, 1e+19, 1e+20, 1e+21], "seebeck_coefficient_microvolt_per_K": {"300 K": [-18, -17, -7, 15], "600 K": [-24, -23, -6, 30], "900 K": [-24, -22, -5, 44]}, "seebeck_coefficient_with_scattering_by_density_of_states_microvolt_per_K": {"300 K": [39, 40, 54, 2], "600 K": [67, 67, 65, 3], "900 K": [66, 66, 61, 5]}, "seebeck_coefficient_by_axis_microvolt_per_K": {"a": {"300 K": [-29, -28, -15, 16], "600 K": [-44, -43, -20, 33], "900 K": [-49, -47, -24, 47]}, "c": {"300 K": [2, 2, 6, 12], "600 K": [15, 15, 19, 24], "900 K": [31, 31, 34, 37]}}, "conductivity_over_relaxation_time_1e18_per_ohm_m_s": {"300 K": [28, 27, 26, 76], "600 K": [30, 30, 30, 75], "900 K": [35, 35, 35, 74]}, "conductivity_over_relaxation_time_by_axis_1e18_per_ohm_m_s": {"a": {"300 K": [26, 26, 24, 78], "600 K": [30, 30, 28, 77], "900 K": [36, 36, 35, 76]}, "c": {"300 K": [30, 30, 30, 72], "600 K": [31, 31, 32, 71], "900 K": [33, 34, 35, 71]}}, "undoped_seebeck_coefficient_microvolt_per_K": {"300 K": -18, "600 K": -25, "900 K": -24}, "undoped_seebeck_coefficient_with_scattering_by_density_of_states_microvolt_per_K": {"300 K": 39, "600 K": 67, "900 K": 66}, "undoped_seebeck_coefficient_by_axis_microvolt_per_K": {"a": {"300 K": -29, "600 K": -45, "900 K": -49}, "c": {"300 K": 2, "600 K": 15, "900 K": 30}}, "undoped_conductivity_over_relaxation_time_1e18_per_ohm_m_s": {"300 K": 28, "600 K": 30, "900 K": 35}, "undoped_conductivity_over_relaxation_time_by_axis_1e18_per_ohm_m_s": {"a": {"300 K": 26, "600 K": 30, "900 K": 36}, "c": {"300 K": 30, "600 K": 31, "900 K": 33}}, "undoped_carriers_of_each_sign_per_cm3": {"300 K": 1.5e+20, "600 K": 1.8e+20, "900 K": 2.2e+20}, "fermi_level_below_the_valence_band_top_eV": {"300 K": [0.42, 0.42, 0.45, 0.9], "600 K": [0.44, 0.44, 0.47, 0.9], "900 K": [0.47, 0.47, 0.5, 0.89]}, "conductivity_mass_in_electron_masses": {"300 K": [0.24, 0.24, 0.25, 0.37], "600 K": [0.25, 0.25, 0.26, 0.38], "900 K": [0.27, 0.27, 0.28, 0.38]}, "seebeck_mass_in_electron_masses": {"300 K": [0.32, 0.32, 0.33, 0.5], "600 K": [0.33, 0.34, 0.35, 0.5], "900 K": [0.36, 0.36, 0.37, 0.5]}, "highest_power_factor_over_relaxation_time_1e10_W_per_m_K2_s": {"300 K": 1.9, "600 K": 7.2, "900 K": 14}, "doping_at_that_power_factor_per_cm3": {"300 K": 7e+20, "600 K": 7e+20, "900 K": 9e+20}, "seebeck_coefficient_at_that_power_factor_microvolt_per_K": {"300 K": 18, "600 K": 35, "900 K": 46}, "overlap_of_these_bands_eV": 0.51}, "ground_state": {"method": "r²SCAN", "program": "dft", "energy_above_hull_meV_per_atom": 0, "magnetic_order": "none"}, "notes_on_the_results": {"notes": ["The undoped crystal's own electrons and holes change the coefficient by 10 μV/K or more up to 10²⁰ per cm³ at 300 K, up to 10²⁰ at 600 K and up to 10²⁰ at 900 K, and the second set's often at heavier doping and lower temperature too. Those values, of which some even have their sign reversed, hang on the overlap, and on giving electrons and holes the same relaxation time. r²SCAN can close a real gap. HSE06 gives these bands no gap.", "The bands have an overlap of 0.51 eV, against a gap or overlap of under 0.05 eV without spin–orbit coupling. A narrow gap or an overlap can change much with the method, and these results with it.", "Within 0.3 eV of their top, the valence bands have maxima at Γ (one valley) and at Γ (one valley, 0.27 eV lower).", "If the real crystal has a gap, even HSE06 may leave it too narrow or closed, since the structure was relaxed without one, which can move the bonds that set it.", "The undoped values hang on the overlap, and the coefficient above all on the assumption that electrons and holes have the same relaxation time. At 300, 600 and 900 K the two sets disagree even in its sign, so the bands alone don't settle it.", "The highest power factor is sought among the dopings of 10¹⁷ to 10²¹ per cm³ that give the coefficient the carriers' own sign, and leave the Fermi level within 0.5 eV of the overlap. At 300, 600 and 900 K its coefficient is under 100 μV/K in size, so the carriers' own conduction of heat would leave a poor thermoelectric.", "The remaining notes are on the crystal's structure and ground state.", "The ground state's bands, in r²SCAN, touch or overlap only slightly, and that functional can close a real gap.", "Spin–orbit coupling takes the ground state's density of states at the Fermi level from 0.02 to 0.07 per eV per atom."]}, "run_times": {"this_property": ["r²SCAN+SOC single point with band energies, 4 runs (6 atoms, 450 k-points): from 8 s (bands at 40 k-points) to 17 s (bands at 169 k-points) on 16 vCPUs (AMD EPYC), summing to 59 s.", "BoltzTraP2, band interpolation and Boltzmann transport (6 atoms, 5 bands, 657 irreducible k-points): 29 s on 4 vCPUs (Intel Xeon).", "BoltzTraP2, band interpolation and search for valleys (6 atoms, 5 bands, 657 irreducible k-points): 35 s on 4 vCPUs (Intel Xeon).", "Together these used 20 vCPU-minutes."]}}